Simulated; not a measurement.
{"formula": "RbIn(SeO3)2", "space_group": "Pnma", "property": "band gap under pressure", "method": {"name": "r²SCAN, from cells of slightly less and more volume with the shape and atoms relaxed, at 0 K", "program": "dft", "known_error": "In our tests of r²SCAN on nine mostly stiff crystals without moments, the gap's dE/d ln V was on average 1.0 eV from the measured one and its dE/dP 7 meV per GPa, though a soft crystal's error per GPa can be many times that."}, "notes": ["The remaining notes are on the crystal's structure and ground state.", "The gap in r²SCAN is typically 20 to 30% too narrow, by our tests."], "caution": "Some of these results are doubtful; see the notes after them.", "values": {"gap_slope_with_pressure_meV_per_GPa": 33.0, "gap_slope_with_log_volume_eV": -0.97, "least_direct_gap_slope_with_log_volume_eV": -0.97, "hydrostatic_bulk_modulus_GPa": 29.4}, "structure": {"cell": {"a": 15.894, "b": 5.589, "c": 7.713}, "sites": [["Rb", "4c", 0.1102, 0.25, 0.079], ["In", "4c", 0.3713, 0.25, 0.1851], ["Se", "4c", 0.022, 0.25, 0.6191], ["Se", "4c", 0.2286, 0.25, 0.4985], ["O", "4c", 0.3334, 0.25, 0.4529], ["O", "4c", 0.4165, 0.25, 0.9181], ["O", "8d", 0.033, 0.0143, 0.7574], ["O", "8d", 0.2243, 0.0148, 0.6385]], "relaxed_in": "r²SCAN", "starting_structure": "a measured one from the Crystallography Open Database"}, "ground_state": {"method": "r²SCAN", "program": "dft", "energy_above_hull_meV_per_atom": 0, "band_gap_eV": 3.89, "magnetic_order": "none"}, "notes_on_the_results": {"notes": ["With 2% less and more volume (steps of 0.02 in ln V), and the shape and atoms relaxed, the pressure changes by +0.60 and −0.58 GPa, which is a bulk modulus of 29.4 GPa. Each 1% of volume changes a by 0.20%, b by 0.04% and c by 0.75%.", "The r²SCAN gap changes by +16 meV when squeezed and by −22 meV when stretched, so dE/d ln V is −0.97 eV and dE/dP is 33.0 meV per GPa.", "The gap stays direct, so the least direct gap has nearly the same slope.", "A slope of under 1 eV in the volume is within the method's error, so even its sign is unsure."]}, "run_times": {"this_property": ["r²SCAN relaxation in a fixed cell, 6 runs (40 atoms, 60 k-points): from 11 s (1 step) to 91 s (5 steps) on 16 vCPUs, summing to 6.1 min.", "r²SCAN single point with band energies, 3 runs (40 atoms): from 11 s (18 k-points, bands at 27 k-points) to 55 s (12 k-points, bands at 42 k-points) on 16 vCPUs, summing to 1.8 min.", "Together these used 2.1 vCPU-hours."]}}